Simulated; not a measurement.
{"material": "amorphous Si₅₈Li₂₂B₂₀ oxide", "family": "silicate glasses and oxynitrides", "design": {"base": "Si", "second": "B", "second_percent": 20, "third": "Li", "third_percent": 22, "fourth": null, "fourth_percent": 0, "nitrogen": 0}, "nominal_atomic_percent": {"B": 7.78, "Li": 8.56, "O": 61.09, "Si": 22.57}, "method": "One cell of this glass, which learned potentials quenched from the melt and DFT then relaxed. One cell's values scatter about the glass's. Springs kept the hot anions from pairing. So fast a quench leaves more disorder than a real glass has, and the composition may really crystallise or unmix. VASP then calculated the cells in r²SCAN+rVV10 at one k-point, without spin. A cell counts as relaxed if no force is over 0.15 eV/Å. A learned potential proposes how the ions follow a strain or a field, and directions in which it slides are pinned. That can leave one cell's modulus a fifth too high. The moduli are Voigt's averages, an upper bound. Neighbours are counted within 1.32 times the cation's usual distance to its three nearest anions, and their means are over the cations. The mean bond length averages each kind of bond's median. The formation energy is from the elements' crystals and molecules, whose runs had their own cutoff and k-meshes, with no correction. The electrons' responses are plain r²SCAN's. The spectrum is of independent electrons on a finer mesh, with the empty bands raised by HSE06's shift. Tauc's line is fitted where α is 30,000 to 200,000 per cm, and no gap is given where it ends well below the cells' lowest transitions. The index is at 633 nm, from ε∞ in a finite field, with that spectrum's dispersion.", "check_against_measurements": {"summary": "Against measurements on dense films and bulk glasses of oxides and oxynitrides, this method's mean error, and its root-mean-square error in a change, were: density 1% low and 5% (45 cases); Young's modulus 18% low and 21% (29 cases); index 1% high and 3% (34 cases); dielectric constant κ 3% low and 37% (76 cases); Tauc gap 13% low and 23% (31 cases, and 1 with no value). Over amorphous materials of all sorts, they were 1% high and 2% for 50 bond lengths, and 1% high and 13% for 53 coordination numbers. No formation energy or thermal conductivity was compared.", "properties": {"density": {"bar": "met", "least_change_taken_as_resolved": "12%"}, "Young's modulus": {"bar": "missed, with an error in a change of 21% (23% among films), against a bar of 11% and 64% for predicting no change", "least_change_taken_as_resolved": "26%"}, "refractive index": {"bar": "missed, with an error in a change of 4.1% among films, against a bar of 3.5% and 19% for predicting no change", "least_change_taken_as_resolved": "7%"}, "dielectric constant κ": {"bar": "missed, with an error in a change of 37% (45% among films), against a bar of 15% and 90% for predicting no change", "least_change_taken_as_resolved": "57%"}, "Tauc gap": {"bar": "missed, with an error in a change of 23%, against a bar of 9% and 39% for predicting no change", "least_change_taken_as_resolved": "26%"}, "mean bond length": {"bar": "missed, with an error in a change of 2.7% among films, against a bar of 2% and 22% for predicting no change", "least_change_taken_as_resolved": "4%"}, "mean coordination number": {"bar": "missed, with an error in a change of 13% (15% among films), against a bar of 10% and 69% for predicting no change", "least_change_taken_as_resolved": "17%"}}}, "atoms_in_the_cell": {"B": 8, "Li": 8, "O": 60, "Si": 22}, "density_g_per_cm3": 2.235, "youngs_modulus_gpa": 53.523, "mean_coordination": 3.763, "mean_bond_length_angstrom": 1.658, "formation_energy_ev_per_atom": -2.787, "static_dielectric_constant": 4.596, "refractive_index": 1.497, "tauc_gap_ev": 7.245, "bulk_modulus_gpa": 32.392, "shear_modulus_gpa": 21.853, "electronic_dielectric_constant": 2.217, "hse06_gap_between_levels_at_gamma_ev": 5.893, "failures": [], "structure_from_the_learned_potential": {"cubic_cell_side_angstrom": 10.829, "positions_angstrom": {"B": [[2.661, 9.653, 9.063], [4.12, 4.581, 5.132], [8.373, 5.695, 10.065], [0.869, 0.656, 1.327], [2.621, 7.241, 8.564], [2.147, 0.412, 7.132], [6.798, 6.618, 3.331], [10.073, 6.678, 5.161]], "Li": [[10.564, 9.269, 4.03], [5.289, 2.557, 6.556], [4.423, 10.559, 6.176], [7.214, 7.855, 10.513], [0.418, 0.44, 9.445], [6.908, 5.412, 8.008], [8.349, 8.652, 1.846], [4.795, 7.061, 9.942]], "O": [[5.67, 9.871, 8.67], [5.103, 8.163, 6.71], [5.435, 1.092, 5.416], [10.111, 1.36, 5.586], [1.23, 9.584, 9.382], [5.727, 7.437, 3.197], [2.79, 10.184, 7.631], [2.347, 2.194, 3.753], [7.835, 0.415, 4.542], [8.077, 6.967, 2.913], [1.025, 2.014, 1.427], [10.587, 7.702, 10.594], [8.116, 6.253, 0.337], [10.148, 8.777, 2.323], [3.25, 8.318, 9.103], [2.716, 0.974, 6.004], [5.967, 1.092, 2.761], [0.385, 7.441, 4.999], [4.02, 5.29, 1.346], [6.115, 3.7, 1.901], [6.623, 9.581, 2.109], [2.834, 7.578, 5.789], [1.863, 9.096, 3.824], [3.967, 4.569, 3.791], [3.651, 2.705, 1.433], [7.051, 2.884, 4.254], [8.094, 0.832, 1.178], [2.485, 6.62, 3.378], [7.536, 8.874, 7.169], [8.54, 5.184, 8.933], [5.876, 3.84, 7.751], [5.231, 3.721, 10.33], [6.323, 7.199, 8.822], [3.979, 9.186, 2.304], [1.881, 10.74, 1.846], [8.598, 4.339, 2.52], [1.15, 3.065, 6.055], [10.643, 0.135, 0.656], [8.113, 0.863, 7.187], [9.851, 2.649, 7.88], [9.827, 5.632, 4.354], [1.813, 4.323, 2.347], [9.966, 8.551, 8.174], [0.986, 0.981, 7.642], [4.648, 5.643, 5.779], [1.28, 7.077, 8.54], [9.163, 7.099, 6.079], [4.993, 1.563, 8.807], [5.485, 7.849, 0.533], [5.661, 0.375, 0.214], [3.385, 10.555, 9.903], [3.468, 6.326, 7.97], [9.516, 9.722, 5.829], [7.425, 2.421, 9.304], [6.632, 5.381, 3.872], [1.69, 8.106, 1.364], [8.441, 9.37, 0.02], [10.516, 6.248, 1.895], [9.327, 0.716, 9.531], [3.696, 3.441, 5.795]], "Si": [[5.407, 8.471, 1.951], [3.059, 5.308, 2.668], [0.329, 8.23, 9.207], [1.914, 7.622, 4.501], [5.879, 2.948, 9.04], [7.114, 4.023, 3.12], [9.059, 10.797, 0.167], [0.067, 7.76, 1.357], [4.776, 3.835, 1.034], [6.162, 8.494, 7.943], [6.597, 0.277, 1.524], [4.082, 6.916, 6.577], [2.482, 2.442, 5.326], [6.49, 1.338, 4.276], [9.055, 8.517, 6.865], [9.275, 5.785, 2.808], [0.077, 2.101, 6.789], [8.611, 1.733, 8.488], [2.383, 9.268, 2.252], [2.227, 2.756, 2.225], [8.819, 0.389, 5.798], [4.926, 0.136, 9.623]]}}, "structure_relaxed_by_dft": {"cubic_cell_side_angstrom": 10.852, "positions_angstrom": {"B": [[2.671, 9.674, 9.085], [4.139, 4.598, 5.142], [8.392, 5.702, 10.1], [0.871, 0.653, 1.328], [2.62, 7.262, 8.569], [2.154, 0.412, 7.152], [6.808, 6.639, 3.347], [10.099, 6.698, 5.171]], "Li": [[10.6, 9.303, 4.04], [5.288, 2.55, 6.578], [4.426, 10.57, 6.2], [7.238, 7.862, 10.539], [0.428, 0.455, 9.477], [6.926, 5.435, 8.035], [8.367, 8.671, 1.845], [4.792, 7.093, 9.976]], "O": [[5.689, 9.893, 8.694], [5.109, 8.188, 6.732], [5.447, 1.081, 5.427], [10.143, 1.355, 5.594], [1.234, 9.604, 9.41], [5.738, 7.468, 3.223], [2.794, 10.202, 7.651], [2.358, 2.192, 3.767], [7.86, 0.428, 4.544], [8.09, 6.983, 2.927], [1.031, 2.011, 1.449], [10.606, 7.723, 10.615], [8.139, 6.267, 0.348], [10.18, 8.799, 2.325], [3.258, 8.333, 9.122], [2.736, 0.986, 6.033], [5.984, 1.097, 2.765], [0.396, 7.455, 5.009], [4.028, 5.293, 1.349], [6.123, 3.711, 1.913], [6.633, 9.607, 2.119], [2.848, 7.596, 5.788], [1.869, 9.112, 3.82], [3.983, 4.59, 3.801], [3.657, 2.709, 1.442], [7.049, 2.892, 4.268], [8.113, 0.829, 1.186], [2.487, 6.633, 3.379], [7.548, 8.888, 7.182], [8.55, 5.198, 8.96], [5.88, 3.85, 7.77], [5.248, 3.705, 10.36], [6.329, 7.217, 8.843], [3.988, 9.206, 2.297], [1.885, 10.75, 1.832], [8.608, 4.351, 2.537], [1.156, 3.068, 6.067], [10.662, 0.144, 0.652], [8.14, 0.859, 7.196], [9.868, 2.655, 7.886], [9.843, 5.658, 4.356], [1.822, 4.328, 2.368], [9.982, 8.584, 8.192], [0.985, 0.982, 7.655], [4.666, 5.663, 5.791], [1.275, 7.109, 8.552], [9.195, 7.123, 6.098], [5.011, 1.563, 8.824], [5.513, 7.852, 0.554], [5.682, 0.379, 0.212], [3.401, 10.576, 9.924], [3.461, 6.344, 7.968], [9.53, 9.741, 5.839], [7.44, 2.42, 9.311], [6.635, 5.394, 3.878], [1.694, 8.113, 1.364], [8.457, 9.396, 0.012], [10.534, 6.266, 1.898], [9.345, 0.723, 9.551], [3.708, 3.452, 5.8]], "Si": [[5.421, 8.491, 1.968], [3.07, 5.317, 2.675], [0.32, 8.258, 9.228], [1.92, 7.637, 4.502], [5.893, 2.951, 9.059], [7.121, 4.033, 3.132], [9.081, 10.825, 0.165], [0.067, 7.775, 1.354], [4.786, 3.837, 1.038], [6.174, 8.517, 7.962], [6.612, 0.279, 1.527], [4.092, 6.934, 6.582], [2.495, 2.447, 5.341], [6.502, 1.339, 4.285], [9.072, 8.541, 6.881], [9.289, 5.801, 2.809], [0.079, 2.105, 6.798], [8.632, 1.735, 8.499], [2.39, 9.283, 2.246], [2.233, 2.759, 2.239], [8.843, 0.391, 5.802], [4.942, 0.14, 9.644]]}}, "run_times": ["melt and quench on the learned potential PET-MAD-S 1.6 (with VASP's single points, to correct its pressure), 6 runs (97 to 100 atoms): 3,934 to 5,098 s each on 4 vCPUs (Intel Xeon).", "r²SCAN+rVV10 relaxation in VASP, 6 runs (97 to 100 atoms): 182 to 364 s each on 16 vCPUs (AMD EPYC).", "r²SCAN response to a field in VASP, 4 runs (98 to 100 atoms): 695 to 961 s each on 16 vCPUs (AMD EPYC, Intel Xeon).", "r²SCAN response to a field in VASP (again, by damped steps, as the Born charges had missed their sum rule), 2 runs (98 atoms): 816 to 888 s each on 16 vCPUs (AMD EPYC, Intel Xeon).", "r²SCAN+rVV10 force constants in VASP, 4 runs (98 to 100 atoms): 299 to 426 s each on 16 vCPUs (AMD EPYC, Intel Xeon).", "r²SCAN+rVV10 elastic constants in VASP, 6 runs (97 to 100 atoms): 494 to 653 s each on 16 vCPUs (AMD EPYC, Intel Xeon).", "HSE06 levels in VASP, 4 runs (98 to 100 atoms): 50 to 108 s each on 16 vCPUs (AMD EPYC, Intel Xeon).", "r²SCAN optical spectrum in VASP, 4 runs (98 to 100 atoms): 212 to 631 s each on 16 vCPUs (AMD EPYC, Intel Xeon)."]}